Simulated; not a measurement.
{"series": "A metal's adatom takes a ligand from the terrace and desorbs (the metal and its face: Al on RuAl(110); the element that it takes: F; the atoms of that element that it already has: 1; its other ligands, which are O atoms: 0)", "what_changes": "the atoms of that element on the cell's terrace", "about": "These values are gathered from the members' own records, and the series may have further members that aren't given here. A pair of members is compared in the methods that have both. The methods disagree on it if two put it in opposite orders, each by more than any stated margin, and it's otherwise too close to tell if one is within that margin. Signs are counted likewise. A percentage is null where the mean size is within the margin. Agreement between methods doesn't show that they're right.", "quantities": [{"quantity": "the barrier to the ligand's uptake, from the lowest earlier minimum, in eV", "methods_and_checks": ["Plane-wave PAW DFT on slabs in the DFT code, with no zero-point terms. A learned potential proposed the structures, r²SCAN+rVV10 converged them, and any other method is a single point on those. This sort of step hasn't been checked against measurements. In a related check of 14 measured bonds of H, O, Cl and I atoms to metals, r²SCAN+rVV10 overbound by a mean 12% (28% in the four with a halogen), where RPBE erred by 5%. RPBE has no dispersion term, so can put a state that dispersion binds, as it does a large adsorbed molecule, far too high. The methods' agreement is therefore also counted without it. Each member's path starts from just one arrangement. So a difference of several tenths of an eV, or as much as a barrier itself, may only reflect the side from which the ligand comes, or a missed path."], "members": [{"member": "1", "note": "Its own record lists a doubt.", "r²SCAN+rVV10": 0.09, "rev-vdW-DF2": 0.0, "RPBE": -0.04}, {"member": "4", "note": "Its own record lists a doubt. It counts from a form of the surface 0.12 eV below the prepared one.", "r²SCAN+rVV10": 0.1, "rev-vdW-DF2": 0.1, "RPBE": 0.04}, {"member": "9", "note": "Its own record lists a doubt. Its path ends 0.30 eV above the lowest adsorbed product found.", "r²SCAN+rVV10": 0.09, "rev-vdW-DF2": 0.06, "RPBE": 0.05}], "agreement": {"margin": 0.03, "all methods but RPBE": {"on_each_member's_sign": {"agree": 2, "disagree": 0, "too_close_to_tell": 1}, "on_each_pair's_order": {"agree": 0, "disagree": 0, "too_close_to_tell": 3}}, "all methods": {"on_each_member's_sign": {"agree": 2, "disagree": 1}, "on_each_pair's_order": {"agree": 0, "disagree": 0, "too_close_to_tell": 3}}, "rev-vdW-DF2 against r²SCAN+rVV10": {"on_each_member's_sign": {"agree": 2, "disagree": 0, "too_close_to_tell": 1}, "on_each_pair's_order": {"agree": 0, "disagree": 0, "too_close_to_tell": 3}, "mean_difference": -0.04, "mean_absolute_difference_as_percent_of_the_mean_size": 42.9, "mean_absolute_difference_in_changes_between_members_as_percent_of_their_mean_size": null}, "RPBE against r²SCAN+rVV10": {"on_each_member's_sign": {"agree": 2, "disagree": 1}, "on_each_pair's_order": {"agree": 0, "disagree": 0, "too_close_to_tell": 3}, "mean_difference": -0.0767, "mean_absolute_difference_as_percent_of_the_mean_size": 82.1, "mean_absolute_difference_in_changes_between_members_as_percent_of_their_mean_size": null}}}, {"quantity": "the reaction energy of the ligand's uptake, to the lowest adsorbed product found, in eV", "methods_and_checks": ["Plane-wave PAW DFT on slabs in the DFT code, with no zero-point terms. A learned potential proposed the structures, r²SCAN+rVV10 converged them, and any other method is a single point on those. This sort of step hasn't been checked against measurements. In a related check of 14 measured bonds of H, O, Cl and I atoms to metals, r²SCAN+rVV10 overbound by a mean 12% (28% in the four with a halogen), where RPBE erred by 5%. RPBE has no dispersion term, so can put a state that dispersion binds, as it does a large adsorbed molecule, far too high. The methods' agreement is therefore also counted without it."], "members": [{"member": "1", "note": "Its own record lists a doubt.", "r²SCAN+rVV10": -0.34, "rev-vdW-DF2": -0.46, "RPBE": -0.53}, {"member": "4", "note": "Its own record lists a doubt. It counts from a form of the surface 0.12 eV below the prepared one.", "r²SCAN+rVV10": -0.39, "rev-vdW-DF2": -0.4, "RPBE": -0.5}, {"member": "9", "note": "Its own record lists a doubt.", "r²SCAN+rVV10": -0.64, "rev-vdW-DF2": -0.58, "RPBE": -0.76}], "agreement": {"margin": 0.03, "all methods but RPBE": {"on_each_member's_sign": {"agree": 3, "disagree": 0}, "on_each_pair's_order": {"agree": 2, "disagree": 1}}, "all methods": {"on_each_member's_sign": {"agree": 3, "disagree": 0}, "on_each_pair's_order": {"agree": 2, "disagree": 1}}, "rev-vdW-DF2 against r²SCAN+rVV10": {"on_each_member's_sign": {"agree": 3, "disagree": 0}, "on_each_pair's_order": {"agree": 2, "disagree": 1}, "mean_difference": -0.0233, "mean_absolute_difference_as_percent_of_the_mean_size": 13.9, "mean_absolute_difference_in_changes_between_members_as_percent_of_their_mean_size": 60.0}, "RPBE against r²SCAN+rVV10": {"on_each_member's_sign": {"agree": 3, "disagree": 0}, "on_each_pair's_order": {"agree": 2, "disagree": 0, "too_close_to_tell": 1}, "mean_difference": -0.14, "mean_absolute_difference_as_percent_of_the_mean_size": 30.7, "mean_absolute_difference_in_changes_between_members_as_percent_of_their_mean_size": 26.7}}}, {"quantity": "the desorption energy of the lowest adsorbed product found, in eV", "methods_and_checks": ["Plane-wave PAW DFT on slabs in the DFT code, with no zero-point terms. A learned potential proposed the structures, r²SCAN+rVV10 converged them, and any other method is a single point on those. This sort of step hasn't been checked against measurements. In a related check of 14 measured bonds of H, O, Cl and I atoms to metals, r²SCAN+rVV10 overbound by a mean 12% (28% in the four with a halogen), where RPBE erred by 5%. RPBE has no dispersion term, so can put a state that dispersion binds, as it does a large adsorbed molecule, far too high. The methods' agreement is therefore also counted without it."], "members": [{"member": "1", "note": "Its own record lists a doubt.", "r²SCAN+rVV10": 3.41, "rev-vdW-DF2": 3.17, "RPBE": 2.59}, {"member": "4", "note": "Its own record lists a doubt.", "r²SCAN+rVV10": 3.55, "rev-vdW-DF2": 3.26, "RPBE": 2.74}, {"member": "9", "note": "Its own record lists a doubt.", "r²SCAN+rVV10": 3.37, "rev-vdW-DF2": 2.95, "RPBE": 2.44}], "agreement": {"margin": 0.03, "all methods but RPBE": {"on_each_member's_sign": {"agree": 3, "disagree": 0}, "on_each_pair's_order": {"agree": 3, "disagree": 0}}, "all methods": {"on_each_member's_sign": {"agree": 3, "disagree": 0}, "on_each_pair's_order": {"agree": 3, "disagree": 0}}, "rev-vdW-DF2 against r²SCAN+rVV10": {"on_each_member's_sign": {"agree": 3, "disagree": 0}, "on_each_pair's_order": {"agree": 3, "disagree": 0}, "mean_difference": -0.317, "mean_absolute_difference_as_percent_of_the_mean_size": 9.2, "mean_absolute_difference_in_changes_between_members_as_percent_of_their_mean_size": 100.0}, "RPBE against r²SCAN+rVV10": {"on_each_member's_sign": {"agree": 3, "disagree": 0}, "on_each_pair's_order": {"agree": 3, "disagree": 0}, "mean_difference": -0.853, "mean_absolute_difference_as_percent_of_the_mean_size": 24.8, "mean_absolute_difference_in_changes_between_members_as_percent_of_their_mean_size": 66.7}}}, {"quantity": "the reaction energy, to the product in the gas, in eV", "methods_and_checks": ["Plane-wave PAW DFT on slabs in the DFT code, with no zero-point terms. A learned potential proposed the structures, r²SCAN+rVV10 converged them, and any other method is a single point on those. This sort of step hasn't been checked against measurements. In a related check of 14 measured bonds of H, O, Cl and I atoms to metals, r²SCAN+rVV10 overbound by a mean 12% (28% in the four with a halogen), where RPBE erred by 5%. RPBE has no dispersion term, so can put a state that dispersion binds, as it does a large adsorbed molecule, far too high. The methods' agreement is therefore also counted without it."], "members": [{"member": "1", "note": "Its own record lists a doubt.", "r²SCAN+rVV10": 3.07, "rev-vdW-DF2": 2.71, "RPBE": 2.06}, {"member": "4", "note": "Its own record lists a doubt. It counts from a form of the surface 0.12 eV below the prepared one.", "r²SCAN+rVV10": 3.16, "rev-vdW-DF2": 2.86, "RPBE": 2.24}, {"member": "9", "note": "Its own record lists a doubt.", "r²SCAN+rVV10": 2.72, "rev-vdW-DF2": 2.37, "RPBE": 1.68}], "agreement": {"margin": 0.03, "all methods but RPBE": {"on_each_member's_sign": {"agree": 3, "disagree": 0}, "on_each_pair's_order": {"agree": 3, "disagree": 0}}, "all methods": {"on_each_member's_sign": {"agree": 3, "disagree": 0}, "on_each_pair's_order": {"agree": 3, "disagree": 0}}, "rev-vdW-DF2 against r²SCAN+rVV10": {"on_each_member's_sign": {"agree": 3, "disagree": 0}, "on_each_pair's_order": {"agree": 3, "disagree": 0}, "mean_difference": -0.337, "mean_absolute_difference_as_percent_of_the_mean_size": 11.3, "mean_absolute_difference_in_changes_between_members_as_percent_of_their_mean_size": 13.6}, "RPBE against r²SCAN+rVV10": {"on_each_member's_sign": {"agree": 3, "disagree": 0}, "on_each_pair's_order": {"agree": 3, "disagree": 0}, "mean_difference": -0.99, "mean_absolute_difference_as_percent_of_the_mean_size": 33.2, "mean_absolute_difference_in_changes_between_members_as_percent_of_their_mean_size": 27.3}}}]}